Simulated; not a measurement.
{"formula": "K2TlHgBr5", "space_group": "Cmc2_1", "property": "electric field gradients and quadrupole couplings", "method": {"name": "r²SCAN+rVV10", "program": "dft", "known_error": "These runs use's own PAW data, which differ from the ground state's."}, "notes": ["The gradients are for atoms at rest. Vzz is the tensor's principal value of largest size. A coupling is the size of eQVzz/h, for the isotope's tabulated quadrupole moment Q (Stone, IAEA, INDC(NDS)-0833, 2021). A site's number counts its element's sites in the structure's order.", "Spin–orbit coupling is left out, which can move the gradients at and beside Tl and Hg. In our tests it moved some heavy elements' by next to nothing, and Bi's in Bi₂Se₃ by over half.", "We haven't compared a gradient at Tl and Hg with measurement, so the known error doesn't cover it.", "The remaining notes are on the crystal's structure and ground state.", "Without spin–orbit coupling, the gap in r²SCAN+rVV10 of a halide of Tl or Pb is typically about 10% too narrow."], "caution": "The crystal's structure or ground state is in some doubt; see the notes after the results.", "values": {"sites": {"K1": {"Vzz_1e21_V_per_m2": -1.69, "asymmetry": 0.72, "isotope": "39K", "quadrupole_coupling_size_MHz": 2.46, "highest_NQR_line_MHz": 1.34}, "K2": {"Vzz_1e21_V_per_m2": -1.57, "asymmetry": 0.1, "isotope": "39K", "quadrupole_coupling_size_MHz": 2.29, "highest_NQR_line_MHz": 1.15}, "Tl": {"Vzz_1e21_V_per_m2": -14.2, "asymmetry": 0.68}, "Hg": {"Vzz_1e21_V_per_m2": -17.3, "asymmetry": 0.25, "Vzz_axis": "towards a neighbouring Br", "isotope": "201Hg", "quadrupole_coupling_size_MHz": 162, "highest_NQR_line_MHz": 82.0}, "Br1": {"Vzz_1e21_V_per_m2": 23.9, "asymmetry": 0.29, "isotope": "79Br", "quadrupole_coupling_size_MHz": 179, "highest_NQR_line_MHz": 90.6}, "Br2": {"Vzz_1e21_V_per_m2": -13.5, "asymmetry": 0.42, "isotope": "79Br", "quadrupole_coupling_size_MHz": 101, "highest_NQR_line_MHz": 51.9}, "Br3": {"Vzz_1e21_V_per_m2": -7.75, "asymmetry": 0.53, "isotope": "79Br", "quadrupole_coupling_size_MHz": 57.8, "highest_NQR_line_MHz": 30.2}, "Br4": {"Vzz_1e21_V_per_m2": 28.5, "asymmetry": 0.15, "isotope": "79Br", "quadrupole_coupling_size_MHz": 213, "highest_NQR_line_MHz": 107}, "Br5": {"Vzz_1e21_V_per_m2": 2.25, "asymmetry": 0.61, "isotope": "79Br", "quadrupole_coupling_size_MHz": 16.8, "highest_NQR_line_MHz": 8.92}}}, "structure": {"cell": {"a": 4.301, "b": 18.796, "c": 15.363}, "sites": [["K", "4a", 0, 0.074, 0], ["K", "4a", 0, 0.1439, 0.3574], ["Tl", "4a", 0, 0.4489, 0.2034], ["Hg", "4a", 0, 0.2408, 0.6079], ["Br", "4a", 0, 0.1015, 0.5669], ["Br", "4a", 0, 0.2438, 0.9761], ["Br", "4a", 0, 0.2852, 0.2349], ["Br", "4a", 0, 0.3778, 0.655], ["Br", "4a", 0, 0.487, 0.8909]], "relaxed_in": "r²SCAN+rVV10", "starting_structure": "a calculated one from the Alexandria database"}, "ground_state": {"method": "r²SCAN+rVV10", "program": "dft", "energy_above_hull_meV_per_atom": 79, "magnetic_order": "none"}, "notes_on_the_results": {"notes": ["The remaining notes are on the crystal's structure and ground state.", "The crystal's relaxation moved far from the starting structure."]}, "run_times": {"this_property": ["r²SCAN+rVV10 single point with electric field gradients (18 atoms, 80 k-points): 91 s on 4 vCPUs (Intel Xeon)."]}}